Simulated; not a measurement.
{"formula": "K5O2Cl", "space_group": "I4/mcm", "property": "relaxed structure and formation energy", "method": {"name": "r²SCAN", "program": "dft", "known_error": "On oxides and halides in our tests, it missed measured formation enthalpies by 0.07 eV per atom and volumes by 1% on average. Its competing phases and elements may have used any of our builds. Put on one zero, their energies agreed within 0.13 meV per atom in nine of ten, but about one magnetic run in fifty ended in another state."}, "notes": ["A learned potential took the relaxation's first steps, and DFT finished it. No distortion of lower symmetry was looked for, except any that an order of spins or orbitals brings, so the crystal may be unstable against one.", "The hull is built from a list of measured and predicted phases of these elements, in the same method. Most of those were relaxed by a learned potential and then loosely by DFT, which in a few left the potential's cell as it was.", "A label such as K1 counts that element's sites, in the structure's order.", "The formation energy is relative to bcc K, O₂ molecules and Cl₂ molecules.", "Our list of phases has no other structure of this formula, so none was compared.", "The gap in r²SCAN is typically 20 to 30% too narrow, by our tests."], "values": {"formation_energy_eV_per_atom": -1.4, "energy_above_hull_meV_per_atom": 35, "cohesive_energy_eV_per_atom": 2.8, "band_gap_eV": 1.47, "gap_is_direct": true, "least_direct_gap_eV": 1.47, "density_g_per_cm3": 2.3, "volume_Å3_per_atom": 23.75, "magnetic_order": "none", "dimensions_of_bonding": 3, "is_polar": false, "nearest_neighbours_Å": {"K–O": 2.55, "K–Cl": 3.36}, "neighbours": {"K1": "4 O at 2.81 Å, 8 K at 3.26 Å and 2 Cl at 3.36 Å [KO₄Cl₂ octahedron]", "K2": "3 O (1 at 2.55 and 2 at 2.76 Å), 4 K (1 at 3.02, 1 at 3.07 and 2 at 3.26 Å) and 2 Cl at 3.43 Å", "O": "8 K (2 at 2.55, 4 at 2.76 and 2 at 2.81 Å)", "Cl": "10 K (2 at 3.36 and 8 at 3.43 Å)"}, "lowest_mixture_of_other_formulas": [{"formula": "K2O", "space_group": "Fm-3m", "share_of_atoms": 0.75, "formation_energy_eV_per_atom": -1.167, "structure_is_from": "the Materials Project"}, {"formula": "KCl", "space_group": "Fm-3m", "share_of_atoms": 0.25, "formation_energy_eV_per_atom": -2.238, "structure_is_from": "the Materials Project"}], "energy_above_that_mixture_meV_per_atom": 35}, "structure": {"cell": {"a": 7.518, "c": 13.448}, "sites": [["K", "4c", 0, 0, 0], ["K", "16l", 0.1444, 0.6444, 0.1125], ["O", "8h", 0.337, 0.837, 0], ["Cl", "4a", 0, 0, 0.25]], "relaxed_in": "r²SCAN", "before_relaxation": {"source": "a calculated one from the Open Quantum Materials Database", "space_group": "I4/mcm", "cell": {"a": 7.574, "c": 13.377}, "sites": [["K", "4c", 0, 0, 0], ["K", "16l", 0.1459, 0.6459, 0.1148], ["O", "8h", 0.3375, 0.8375, 0], ["Cl", "4a", 0, 0, 0.25]]}}, "notes_on_the_results": {"notes": ["The relaxed crystal is itself among the listed phases, one from OQMD.", "No moments survive from a start with parallel spins.", "The band gap is direct, at Γ."]}, "run_times": {"relaxation_and_ground_state": ["The learned potential PET-MAD, first guess at the structure, which DFT may not use (16 atoms): 15 s on 4 vCPUs (AMD EPYC).", "r²SCAN single point, 2 runs (16 atoms): 18 s (5×5×5 k-mesh) and 19 s (3×3×3 k-mesh, spin-polarised) on 4 vCPUs (Intel Xeon).", "r²SCAN relaxation (16 atoms, 3×3×3 k-mesh, 5 steps): 14 s on 4 vCPUs (Intel Xeon).", "r²SCAN single point with band energies (16 atoms, 3×3×3 k-mesh, bands at 40 k-points): 14 s on 16 vCPUs (Intel Xeon).", "r²SCAN single point with band energies (16 atoms, 3×3×3 k-mesh, bands at 11 k-points): 13 s on 4 vCPUs (Intel Xeon).", "Together these used 9.0 vCPU-minutes."]}}